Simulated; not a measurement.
{"formula": "CsBi2", "space_group": "Fd-3m", "property": "electric field gradients and quadrupole couplings", "method": {"name": "r²SCAN+rVV10", "program": "dft", "known_error": "In our tests on 74 crystals, 83 quadrupole couplings of various elements lay typically 10% from the measured ones, and within 25% four times in five, though small ones can be far off."}, "notes": ["The gradients are for atoms at rest. Vzz is the tensor's principal value of largest size. A coupling is the size of eQVzz/h, for the isotope's tabulated quadrupole moment Q (Stone, IAEA, INDC(NDS)-0833, 2021, and for Bi arXiv:2503.19488). The gradients are calculated with harder PAW data than usual, which can change the gradients at elements other than Bi by about a tenth.", "Spin–orbit coupling is left out, which can move the gradients at and beside Bi. In our tests it moved some heavy elements' by next to nothing, and Bi's in Bi₂Se₃ by over half."], "values": {"sites": {"Cs": {"Vzz_1e21_V_per_m2": 0.0}, "Bi": {"Vzz_1e21_V_per_m2": 59.2, "asymmetry": 0.0, "Vzz_axis": "along ⟨111⟩", "isotope": "209Bi", "quadrupole_coupling_size_MHz": 605, "highest_NQR_line_MHz": 101}}}, "structure": {"origin_choice": 2, "cell": {"a": 9.688}, "sites": [["Cs", "8a", 0.125, 0.125, 0.125], ["Bi", "16d", 0.5, 0.5, 0.5]], "relaxed_in": "r²SCAN+rVV10", "starting_structure": "a calculated one from the Materials Project"}, "ground_state": {"method": "r²SCAN+rVV10", "program": "dft", "energy_above_hull_meV_per_atom": 0, "magnetic_order": "none"}, "notes_on_the_results": {"notes": ["Among the atoms of Bi, Vzz lies along 4 different directions.", "By Löwdin's projections, Bi's p orbital along the axis of Vzz holds 0.89 electrons, and the two across it 1.12 each on average. These counts move charge from anions to cations, so they compare only between sites with like neighbours, and to about 0.03 electron. In our tests such counts followed large changes of a gradient, but not always those of about 10%.", "The remaining notes are on the crystal's structure and ground state.", "An estimate puts this formula's other structure higher. It rests on a stored DFT result in the DFT code's r²SCAN, shifted by a fit to the scale of the DFT code's r²SCAN+rVV10. Only the shift depends on a structure that a learned potential relaxed."]}, "run_times": {"this_property": ["r²SCAN+rVV10 single point with electric field gradients, 2 runs (6 atoms, 800 eV cutoff): 39 s (1,024 k-points) and 40 s (12×12×12 k-mesh) on 4 vCPUs (AMD EPYC).", "r²SCAN+rVV10 single point (6 atoms, 432 k-points): 13 s on 4 vCPUs (AMD EPYC).", "Together these used 6.1 vCPU-minutes."]}}